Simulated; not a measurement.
{"formula": "Fe10GaB3", "space_group": "Fm-3m", "property": "magnetic ground state among collinear orders", "method": {"name": "r²SCAN", "program": "dft", "known_error": "On metals of V to Ni other than oxides and halides in our tests, it told rightly whether a magnet has a net moment or is an antiferromagnet in 82 of 96, made strong magnets' net moments 14% too large on average, and gave moments to 13 of 22 that have no magnetic order. Its competing phases and elements may have used any of our builds. Put on one zero, their energies agreed within 0.13 meV per atom in nine of ten, but about one magnetic run in fifty ended in another state."}, "notes": ["The moments are spins alone, and a site's is that within a sphere whose radius is about 0.4 of its atom's shortest bond.", "A label such as Fe1 counts that element's sites, in the structure's order.", "Moments that are too large can reverse the polarisation's sign, as they do in iron.", "r²SCAN puts the magnetic metals Cr, Fe and Co too low in energy beside many of their compounds, so one that has been made can seem unstable, most of all where that element is among its competing phases.", "In our tests r²SCAN made most magnetic metals' net moments too large, a few by over half. A weak moment can be several times too large, and even a large one may not be real."], "caution": "Some of these results are doubtful; see the notes after them.", "values": {"magnetic_order": "ferromagnetic", "kind_of_order_is_decided_in_this_method": true, "net_moment_μB_per_formula_unit": 23.55, "magnetisation_T": 1.82, "site_moments_μB": {"Fe1": 2.26, "Fe2": 2.57, "Ga": -0.08, "B": -0.22}, "spin_polarisation_at_fermi_level_percent": -26, "list_of_orders": [{"order": "parallel spins", "energy_meV_per_magnetic_atom": 0}, {"order": "spins opposed in none of the Fe2–Fe2 pairs at 2.44 Å, none of the Fe1–Fe1 pairs at 2.45 Å, 2/3 of the Fe2–Fe2 pairs at 2.54 Å and 1/3 of the Fe1–Fe2 pairs at 2.67 Å", "energy_meV_per_magnetic_atom": 171}, {"order": "spins opposed in 2/3 of the Fe2–Fe2 pairs at 2.44 Å, none of the Fe1–Fe1 pairs at 2.45 Å, 2/3 of the Fe2–Fe2 pairs at 2.54 Å and 1/3 of the Fe1–Fe2 pairs at 2.67 Å", "energy_meV_per_magnetic_atom": 191}, {"order": "spins opposed in all of the Fe2–Fe2 pairs at 2.44 Å, 1/3 of the Fe1–Fe1 pairs at 2.45 Å, 1/3 of the Fe2–Fe2 pairs at 2.54 Å and half of the Fe1–Fe2 pairs at 2.67 Å", "energy_meV_per_magnetic_atom": 214}]}, "structure": {"cell": {"a": 10.64}, "sites": [["Fe", "32f", 0.3849, 0.3849, 0.3849], ["Fe", "48h", 0, 0.169, 0.169], ["Ga", "8c", 0.25, 0.25, 0.25], ["B", "24e", 0.2741, 0, 0]], "relaxed_in": "r²SCAN", "starting_structure": "a calculated one from the Alexandria database"}, "ground_state": {"method": "r²SCAN", "program": "dft", "energy_above_hull_meV_per_atom": 103}, "notes_on_the_results": {"notes": ["By their coarse meshes of k-points, the list's energies can be several meV off.", "The polarisation is averaged over about 0.1 eV, and is negative since it favours the minority spin.", "This is the lowest state found from 15 collinear starts. The list's distances and energies, per Fe, are from rougher runs with fewer k-points, on the structure relaxed from parallel spins. With the two compared states relaxed and with the full k-points, the best other state (spins opposed in 2/3 of the Fe2–Fe2 pairs at 2.44 Å, none of Fe1–Fe1 at 2.45 Å, 2/3 of Fe2–Fe2 at 2.54 Å and 1/3 of Fe1–Fe2 at 2.67 Å) lies 162 meV per Fe higher. The list leaves out further states, from +193 up."]}}